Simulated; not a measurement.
{"formula": "Tc4Si7", "space_group": "P-4c2", "property": "refractive index and optical absorption", "method": {"name": "r²SCAN by independent particles, moved to HSE06's gap, without excitons, local fields, phonons or spin–orbit coupling", "program": "dft", "known_error": "In our tests on 54 crystals with direct gaps over 1.2 eV, it missed the refractive index measured below the gap by 3% on average, while Abbe numbers were about a quarter too high, and absorption near the edge was often only half the measured."}, "notes": ["The onsets share the error of HSE06's gap. In our tests on 150 semiconductors to which it gave 1 to 4 eV, HSE06 missed the measured gap by 0.3 eV on average, and was up to about 1 eV too narrow in ionic ones.", "Coordinates of k are in the reciprocal axes of the conventional cell.", "The remaining notes are on the crystal's structure and ground state.", "The crystal lies 13 meV per atom above another structure of this formula, one built by analogy with a form of Re₄Si₇, in space group Cm.", "A real form can lie above another if it is made at high pressure or temperature. DFT can also misrank two forms, as r²SCAN puts rutile above anatase, and hcp Co above bcc.", "In an intermetallic compound, boride, carbide or silicide of a transition metal, the gap in r²SCAN can be too wide as well as too narrow."], "caution": "Some of these results are doubtful; see the notes after them.", "values": {"refractive_index_at_long_wavelengths": 4.25, "electronic_permittivity": 18.1, "refractive_index_at_589_nm": 5.81, "refractive_index_at_589_nm_by_polarisation": {"across c": 5.65, "along c": 6.14}, "birefringence_at_long_wavelengths": 0.34, "birefringence_at_589_nm": 0.494, "abbe_number": null, "onset_of_direct_absorption_at_1_per_μm_eV": 1.87, "onset_above_band_gap_eV": 0.13, "onset_of_direct_absorption_at_10_per_μm_eV": 2.12, "direct_absorption_at_589_nm_per_μm": 8.4, "efficiency_of_an_ideal_solar_cell_0.5_μm_thick_by_direct_absorption_percent": 23.6}, "structure": {"cell": {"a": 5.74, "c": 18.032}, "sites": [["Tc", "2a", 0, 0, 0.25], ["Tc", "2c", 0, 0, 0], ["Tc", "4h", 0.5, 0.5, 0.1306], ["Tc", "4i", 0, 0.5, 0.0647], ["Tc", "4i", 0, 0.5, 0.3077], ["Si", "4e", 0.3408, 0.3408, 0.25], ["Si", "8j", 0.1517, 0.1903, 0.3845], ["Si", "8j", 0.1535, 0.3298, 0.6839], ["Si", "8j", 0.2246, 0.3482, 0.959]], "relaxed_in": "r²SCAN", "starting_structure": "a calculated one from the Materials Project"}, "ground_state": {"method": "r²SCAN", "program": "dft", "energy_above_hull_meV_per_atom": 13, "magnetic_order": "none"}, "notes_on_the_results": {"notes": ["Every transition is moved up by 0.54 eV, which makes the least direct gap 1.80 eV, as in HSE06. The band gap in HSE06 is 1.74 eV, and without phonons nothing is absorbed between the two.", "The transition across r²SCAN's least direct gap, at a point near k = (0, 0, 0.21), is forbidden or nearly so: its Kane energy 2|p|²/m is under 0.01 eV. The first transition at that point whose mean Kane energy is 1 eV or more lies 0.96 eV higher.", "Some polarisation reaches 1 per μm at 1.86 eV, and at 2.02 eV all of them do, a spread of 0.16 eV. By axis, it is first reached at 1.86 eV across c and 2.02 eV along c.", "Up to 9 eV, the mean ε₂, smoothed by 0.1 eV, has peaks of 24 at 2.8 eV and 21 at 6.1 eV.", "Light of 589 nm lies above the direct gap, so the index there is the real part of a complex one, which we haven't tested and which can change fast with the wavelength. The mean index rises by 0.1053 from 656 to 486 nm, for an Abbe number of 45.8, which doesn't count, since the crystal absorbs at or near those wavelengths.", "Sunlight (AM1.5G) offers 21.3 mA/cm² above the band gap of 1.74 eV, of which a film 500 nm thick on a mirror, with no reflection at its front, absorbs 17.8 by direct transitions. With only the radiative loss of a perfect absorber with that gap, a film's efficiency would be 23.6%."]}, "run_times": {"this_property": ["HSE06 single point with band energies (44 atoms, 36 k-points, bands at 6 k-points): 77 s on 32 vCPUs (AMD EPYC).", "r²SCAN single point with independent-particle optics (44 atoms, 32 k-points, 16-point k-mesh for the optics, 384 bands, k·p interpolation between the k-points): 4.6 min on 4 vCPUs (AMD EPYC).", "r²SCAN single point with independent-particle optics (44 atoms, 32 k-points, 1 k-point for the optics, 136 empty bands): 2.7 min on 4 vCPUs (AMD EPYC).", "Together these used 70 vCPU-minutes."]}}